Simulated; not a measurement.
{"material": "amorphous Al₀.₆Ta₀.₄O₁.₉ on Ge", "family": "amorphous insulators on silicon, germanium and other cubic channels", "design": {"channel": "Ge", "host": "Al", "guest": "Ta", "share": 0.4, "nitrogen": 0}, "what": "one cell of amorphous Al₀.₆Ta₀.₄O₁.₉", "formula": "Al23Ta15O72", "method": "Quenched from the melt with the learned potential PET-MAD, which also gave the vibrations, and relaxed with its cell in r²SCAN (our DFT code). The gap with vibrations is from one snapshot, so its difference from the gap at rest is noisy. A gap is at Γ. It passes over one filled level for every 20 anions, and up to as many empty ones that are spread over fewer than ten atoms. The optical permittivity is from r²SCAN in VASP.", "check_against_measurements": {"summary": "This method failed its check, against internal photoemission from one group on 12 channels and photoemission from seven groups on silicon. Between channels, a change in the insulator's conduction edge over the channel's valence edge was 0.68 eV off (root mean square), where 0.5 was allowed and predicting no change gives 0.70. A change of insulator was 0.69 eV off for electrons, against 0.64, and 0.87 for holes, against 0.92. Without silica, both were about twice as far off as predicting no change. Against internal photoemission, the conduction edges of insulators other than silica lay 0.5 eV too low on silicon, on average, and 0.5 eV too high on germanium. Barriers for holes were 0.7 eV too high on average, and Al₂O₃'s and HfO₂'s on silicon 0.9 to 2.3 eV too high. Nine of the alloy channels weren't compared, SiGe among them. The channel's gap, which the barrier for electrons subtracts, is unchecked, as are the density, the permittivity and the bonds.", "properties": {}}, "caveats": ["By our own rule, a cell is partly crystallised if its cations' strongest Bragg peak is over half a perfect crystal's. Glassy ones have 0.15 to 0.4 of it, and some lie between.", "The hybrid's gaps of these glasses can miss those of real films by about 2 eV either way. Silica's is 9.9 eV against a measured 8.9 (Afanas'ev and Stesmans, 2000)."], "quench_ps": 13.8, "partly_crystallised": false, "density_g_cm3": 5.089, "optical_permittivity_zz": 3.201, "gap_ev": {"r2scan": 4.29, "hse06": 5.424, "dielectric_dependent_pbe0": 6.806, "dielectric_dependent_pbe0_with_vibrations": 6.441}, "cations": {"Al": {"anions_around": 4.478, "median_bond_angstrom": 1.809}, "Ta": {"anions_around": 5.667, "median_bond_angstrom": 1.973}}, "largest_force_left_ev_angstrom": 0.04, "structure_from_learned_potential": {"lattice_angstrom": [[11.45, 0.0, 0.0], [0.0, 11.45, 0.0], [0.0, 0.0, 11.45]], "sites_fractional": [["O", 0.9972, 0.9476, 0.9535], ["O", 0.5081, 0.4203, 0.487], ["O", 0.9366, 0.5267, 0.643], ["O", 0.4477, 0.6161, 0.2998], ["O", 0.4096, 0.8711, 0.9237], ["Al", 0.8135, 0.1831, 0.3401], ["O", 0.8715, 0.7358, 0.6262], ["O", 0.7069, 0.8849, 0.0845], ["O", 0.0269, 0.9335, 0.7053], ["Ta", 0.5791, 0.7228, 0.6947], ["O", 0.0853, 0.8406, 0.2476], ["Al", 0.7626, 0.0221, 0.1333], ["O", 0.4196, 0.799, 0.707], ["O", 0.071, 0.3561, 0.789], ["Al", 0.4191, 0.4874, 0.379], ["O", 0.8405, 0.4935, 0.8359], ["Al", 0.6888, 0.4623, 0.7782], ["Ta", 0.0904, 0.5754, 0.1924], ["Al", 0.3374, 0.3991, 0.1171], ["Al", 0.1424, 0.8412, 0.5945], ["Al", 0.4194, 0.4727, 0.606], ["O", 0.8601, 0.8082, 0.3988], ["O", 0.3384, 0.1516, 0.9777], ["Al", 0.9929, 0.2924, 0.1284], ["O", 0.708, 0.4366, 0.623], ["O", 0.5398, 0.7416, 0.0837], ["O", 0.372, 0.6418, 0.9008], ["O", 0.7049, 0.627, 0.7502], ["O", 0.7474, 0.3005, 0.427], ["O", 0.6561, 0.0393, 0.4622], ["O", 0.2869, 0.7835, 0.5036], ["Al", 0.9559, 0.0956, 0.9625], ["O", 0.1724, 0.6069, 0.3296], ["O", 0.2717, 0.2605, 0.1593], ["O", 0.3677, 0.373, 0.7065], ["O", 0.913, 0.3241, 0.0003], ["Ta", 0.655, 0.0623, 0.6355], ["Ta", 0.9907, 0.9427, 0.3294], ["Ta", 0.0688, 0.207, 0.4168], ["O", 0.7025, 0.1128, 0.2493], ["O", 0.3185, 0.7789, 0.1585], ["O", 0.9387, 0.2395, 0.2638], ["O", 0.3201, 0.5295, 0.496], ["O", 0.9526, 0.7154, 0.8415], ["O", 0.4358, 0.1149, 0.2156], ["Ta", 0.3592, 0.2626, 0.8296], ["O", 0.8881, 0.9819, 0.2102], ["Al", 0.3164, 0.7717, 0.8371], ["O", 0.1949, 0.8303, 0.936], ["O", 0.5628, 0.0354, 0.0023], ["O", 0.9708, 0.1606, 0.8242], ["O", 0.0951, 0.0686, 0.3173], ["O", 0.7331, 0.3063, 0.8407], ["Ta", 0.5607, 0.8716, 0.9684], ["Al", 0.7942, 0.8346, 0.5392], ["O", 0.6973, 0.0644, 0.7965], ["Ta", 0.9174, 0.3445, 0.839], ["Al", 0.4647, 0.1384, 0.0668], ["Al", 0.9546, 0.6394, 0.5405], ["O", 0.5076, 0.1956, 0.8234], ["O", 0.0414, 0.9173, 0.4951], ["O", 0.4736, 0.5013, 0.0738], ["Al", 0.3592, 0.2363, 0.301], ["Ta", 0.0517, 0.8411, 0.8391], ["O", 0.1865, 0.7799, 0.7374], ["Ta", 0.1812, 0.8414, 0.1059], ["O", 0.3403, 0.3826, 0.9507], ["O", 0.6447, 0.7978, 0.5671], ["O", 0.4953, 0.5959, 0.6468], ["Ta", 0.3798, 0.9092, 0.5736], ["Al", 0.2244, 0.6475, 0.4649], ["O", 0.6237, 0.2161, 0.6108], ["O", 0.4958, 0.2095, 0.3959], ["Al", 0.9627, 0.0229, 0.5836], ["O", 0.1013, 0.6902, 0.0761], ["O", 0.0624, 0.1512, 0.5856], ["O", 0.86, 0.5649, 0.4436], ["Al", 0.089, 0.2102, 0.7312], ["Al", 0.6461, 0.7911, 0.1929], ["Ta", 0.5469, 0.0442, 0.3391], ["Al", 0.4393, 0.5073, 0.9196], ["Al", 0.8639, 0.628, 0.7501], ["Al", 0.2149, 0.1445, 0.0743], ["O", 0.7, 0.6763, 0.2643], ["O", 0.2159, 0.9987, 0.1139], ["O", 0.0633, 0.1703, 0.0545], ["O", 0.2325, 0.18, 0.772], ["Al", 0.5965, 0.294, 0.4808], ["O", 0.4228, 0.9784, 0.4298], ["O", 0.5738, 0.902, 0.2674], ["Ta", 0.8505, 0.405, 0.5473], ["O", 0.9933, 0.3472, 0.4587], ["O", 0.0953, 0.6918, 0.538], ["O", 0.9418, 0.6187, 0.2347], ["O", 0.2711, 0.5413, 0.1331], ["Al", 0.8321, 0.6637, 0.3271], ["O", 0.2264, 0.2411, 0.3934], ["O", 0.8017, 0.1088, 0.0085], ["O", 0.9086, 0.0947, 0.4353], ["O", 0.5078, 0.998, 0.6475], ["Ta", 0.6564, 0.1827, 0.9122], ["O", 0.8861, 0.3001, 0.6653], ["O", 0.6249, 0.8219, 0.8308], ["Ta", 0.411, 0.6383, 0.1464], ["O", 0.3958, 0.3861, 0.2695], ["O", 0.5708, 0.2467, 0.0395], ["O", 0.5538, 0.462, 0.8396], ["O", 0.0736, 0.4172, 0.1553], ["O", 0.2441, 0.9725, 0.6165], ["O", 0.8128, 0.9748, 0.6071]]}, "structure_after_r2scan": {"lattice_angstrom": [[11.161, 0.062, -0.109], [0.062, 11.581, 0.297], [-0.109, 0.297, 11.334]], "sites_fractional": [["O", 0.0158, 0.9399, 0.9883], ["O", 0.5145, 0.4224, 0.4801], ["O", 0.9424, 0.523, 0.6449], ["O", 0.4446, 0.6215, 0.2753], ["O", 0.4323, 0.8929, 0.8954], ["Al", 0.8215, 0.1856, 0.347], ["O", 0.8744, 0.7289, 0.6247], ["O", 0.7244, 0.8787, 0.0651], ["O", 0.0094, 0.9458, 0.7428], ["Ta", 0.5769, 0.7074, 0.6881], ["O", 0.0785, 0.8459, 0.2489], ["Al", 0.7366, 0.0172, 0.1458], ["O", 0.4173, 0.7951, 0.6987], ["O", 0.0696, 0.3528, 0.8355], ["Al", 0.4296, 0.4937, 0.3618], ["O", 0.8355, 0.485, 0.8391], ["Al", 0.6893, 0.4478, 0.7658], ["Ta", 0.081, 0.5911, 0.167], ["Al", 0.3314, 0.411, 0.1107], ["Al", 0.1531, 0.8169, 0.5858], ["Al", 0.4137, 0.4704, 0.5898], ["O", 0.8606, 0.8019, 0.4007], ["O", 0.3328, 0.1622, 0.9833], ["Al", 0.996, 0.2978, 0.1412], ["O", 0.7111, 0.4062, 0.6138], ["O", 0.5346, 0.7657, 0.0724], ["O", 0.3816, 0.6554, 0.9096], ["O", 0.7079, 0.6044, 0.7169], ["O", 0.7649, 0.2997, 0.433], ["O", 0.6594, 0.0269, 0.4735], ["O", 0.2887, 0.7749, 0.4906], ["Al", 0.9532, 0.0832, 0.9848], ["O", 0.1611, 0.6188, 0.307], ["O", 0.2603, 0.2749, 0.161], ["O", 0.3618, 0.3714, 0.6941], ["O", 0.8861, 0.3259, 0.0317], ["Ta", 0.6523, 0.0438, 0.6458], ["Ta", 0.985, 0.938, 0.3403], ["Ta", 0.0791, 0.1944, 0.4274], ["O", 0.7053, 0.1347, 0.2545], ["O", 0.3011, 0.7799, 0.1444], ["O", 0.9577, 0.2371, 0.2811], ["O", 0.3186, 0.5253, 0.4707], ["O", 0.9469, 0.7093, 0.8431], ["O", 0.4339, 0.1311, 0.2226], ["Ta", 0.3475, 0.2678, 0.827], ["O", 0.878, 0.9883, 0.2226], ["Al", 0.3256, 0.7887, 0.8363], ["O", 0.2134, 0.8536, 0.9295], ["O", 0.568, 0.0397, 0.0289], ["O", 0.9584, 0.1599, 0.8468], ["O", 0.1035, 0.0552, 0.3412], ["O", 0.7331, 0.2929, 0.8335], ["Ta", 0.5889, 0.8902, 0.939], ["Al", 0.7919, 0.8317, 0.5404], ["O", 0.6628, 0.0225, 0.8254], ["Ta", 0.912, 0.3378, 0.8718], ["Al", 0.4628, 0.1426, 0.0724], ["Al", 0.9544, 0.6378, 0.5368], ["O", 0.4997, 0.193, 0.8216], ["O", 0.0308, 0.9014, 0.517], ["O", 0.4713, 0.5047, 0.0689], ["Al", 0.3636, 0.2458, 0.3041], ["Ta", 0.0518, 0.8318, 0.8533], ["O", 0.1776, 0.7751, 0.7415], ["Ta", 0.1646, 0.8657, 0.0986], ["O", 0.3363, 0.3913, 0.941], ["O", 0.637, 0.7985, 0.5632], ["O", 0.4782, 0.5944, 0.6346], ["Ta", 0.3828, 0.9016, 0.5574], ["Al", 0.2245, 0.6456, 0.441], ["O", 0.6416, 0.1974, 0.621], ["O", 0.5148, 0.2126, 0.4058], ["Al", 0.9634, 0.0126, 0.5995], ["O", 0.0827, 0.716, 0.0493], ["O", 0.0617, 0.1399, 0.5961], ["O", 0.8657, 0.5599, 0.4386], ["Al", 0.0632, 0.2193, 0.7372], ["Al", 0.6452, 0.8016, 0.1803], ["Ta", 0.5593, 0.06, 0.3422], ["Al", 0.4408, 0.5108, 0.9141], ["Al", 0.867, 0.619, 0.7504], ["Al", 0.2122, 0.1555, 0.0839], ["O", 0.6873, 0.6881, 0.2696], ["O", 0.2224, 0.0101, 0.1271], ["O", 0.0557, 0.1733, 0.0683], ["O", 0.2168, 0.19, 0.7717], ["Al", 0.6185, 0.3043, 0.5004], ["O", 0.435, 0.9654, 0.4089], ["O", 0.62, 0.9371, 0.2443], ["Ta", 0.8727, 0.3998, 0.5486], ["O", 0.0083, 0.3413, 0.4669], ["O", 0.1014, 0.678, 0.5297], ["O", 0.9291, 0.6308, 0.2161], ["O", 0.2606, 0.5511, 0.1118], ["Al", 0.8281, 0.6647, 0.3216], ["O", 0.2375, 0.2336, 0.4019], ["O", 0.795, 0.1023, 0.0164], ["O", 0.9072, 0.0851, 0.4454], ["O", 0.4946, 0.0004, 0.6388], ["Ta", 0.6489, 0.1757, 0.9172], ["O", 0.9224, 0.2998, 0.6768], ["O", 0.6352, 0.7865, 0.8256], ["Ta", 0.4069, 0.6527, 0.1169], ["O", 0.4002, 0.3901, 0.2624], ["O", 0.5692, 0.2512, 0.0331], ["O", 0.5538, 0.4658, 0.8304], ["O", 0.0604, 0.4328, 0.1469], ["O", 0.2415, 0.9573, 0.5994], ["O", 0.8101, 0.9608, 0.623]]}, "run_times": ["r²SCAN and HSE06 on the channel's crystal in our DFT code (8 atoms): 44 s on 16 vCPUs (Intel Xeon).", "melt, quench and vibrations of the glass with PET-MAD, 6 runs (110 atoms): 2,132 to 2,252 s each on 4 vCPUs (AMD EPYC).", "r²SCAN relaxation of the glass in our DFT code, 6 runs (110 atoms): 205 to 323 s each on 16 vCPUs (AMD EPYC, Intel Xeon).", "levels of the glass in our DFT code, once with HSE06 and twice with dielectric-dependent PBE0, 6 runs (110 atoms): 183 to 778 s each on 16 vCPUs (AMD EPYC, Intel Xeon).", "melt and quench of the insulator on the channel with PET-MAD, 10 runs (243 atoms): 1,032 to 1,824 s each on 16 vCPUs (AMD EPYC).", "r²SCAN relaxation of the stack in our DFT code, 10 runs (243 atoms): 218 to 941 s each on 16 vCPUs (AMD EPYC, Intel Xeon)."]}